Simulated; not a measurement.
{"formula": "AuAlO2", "space_group": "P6_3/mmc", "property": "lattice thermal conductivity", "of": {"temperature_K": 300}, "method": {"name": "the phonons' Boltzmann equation with three-phonon, four-phonon and isotope scattering, and wave-like tunnelling between branches, on forces from r²SCAN", "program": "The DFT code, phono3py 4.13 and FourPhonon 1.3, with our own scripts for the force constants", "known_error": "In our test of r²SCAN near 300 K on 44 crystals that are bonded in three dimensions, it lay typically 13% above single crystals' measured values and 50% above polycrystals', and one in ten was off by a factor of 2."}, "notes": ["The conductivity is a mean over directions, for the perfect lattice as it is at 0 K, whether or not that survives to this temperature.", "The force constants were fitted to the forces in 78 randomly displaced supercells, with Born charges found by perturbation theory with r²SCAN.", "The strongest bonds set the cubic forces' share, which says little of a loosely held atom.", "The carriers' medians are weighted by the heat that each mode carries, and that of the free path needn't be the product of the other two. These medians follow whichever modes still carry the heat, so more scattering can raise them.", "Branches are counted from the lowest at each wavevector.", "The phonons' mesh has 1,445 wavevectors, and a listed mode's share of the heat is that of all its equivalent wavevectors together. The modes nearest Γ also stand for the longer waves that the mesh misses, so their shares, and those of the lowest frequencies, depend on the mesh.", "Tunnelling between branches is in the conductivity, and is left out of the shares of the heat and of the medians.", "The grains' walls are taken to scatter every phonon. The values by axis within one grain include tunnelling.", "The crystal is taken as perfectly ordered, and any mixing of its elements on one kind of site, as in a solid solution, would usually lower the conductivity, and greatly if their masses differ widely.", "Wavevectors q are in the reciprocal axes of the conventional cell.", "The values leave out spin–orbit coupling."], "caution": "The crystal's structure or ground state is in some doubt; see the notes after the results.", "values": {"conductivity_W_per_m_K": 38, "conductivity_by_axis_W_per_m_K": {"a": 39, "b": 39, "c": 36}, "isotopically_pure_conductivity_W_per_m_K": 38, "conductivity_in_100_nm_grains_W_per_m_K": 23, "conductivity_by_axis_within_one_100_nm_grain_W_per_m_K": {"a": 27, "b": 27, "c": 14}, "frequency_below_which_heat_is_carried_in_100_nm_grains_cm-1": {"50%": 150, "90%": 389}, "percent_of_heat_by_the_lowest_three_branches_in_100_nm_grains": 22, "lattice_thermal_diffusivity_mm2_per_s": 14, "isochoric_heat_capacity_MJ_per_m3_K": 2.75, "heat_carriers": {"median_free_path_nm": 47, "median_speed_km_per_s": 3.7, "median_lifetime_ps": 18, "percent_of_heat_capacity_that_carries_half_the_heat": 5.7}, "frequency_below_which_heat_is_carried_cm-1": {"50%": 110, "90%": 356}, "percent_of_heat_by_frequency_cm-1": {"0 to 50": 17, "50 to 100": 28, "100 to 150": 19, "150 to 200": 7, "200 to 250": 7, "250 to 300": 6, "300 to 350": 5, "350 to 400": 5, "400 to 450": 3, "over 450": 3}, "percent_of_heat_by_branch": {"1": 9, "2": 10, "3": 12, "4": 7, "5": 13, "6": 6, "7 to 24": 42}, "modes_that_carry_the_most_heat": [{"branch": 5, "at": "q = (1/17, 0, 2/5)", "equivalent_wavevectors": 12, "frequency_cm-1": 79, "speed_km_per_s": 6.2, "lifetime_ps": 70, "percent_of_heat": 3.3}, {"branch": 3, "at": "q = (0, 0, 1/5)", "equivalent_wavevectors": 2, "frequency_cm-1": 40, "speed_km_per_s": 7.2, "lifetime_ps": 160, "percent_of_heat": 1.9}, {"branch": 1, "at": "q = (1/17, 0, 0)", "equivalent_wavevectors": 6, "frequency_cm-1": 15, "speed_km_per_s": 2.1, "lifetime_ps": 340, "percent_of_heat": 1.4}, {"branch": 3, "at": "q = (1/17, 0, 1/5)", "equivalent_wavevectors": 12, "frequency_cm-1": 48, "speed_km_per_s": 4.7, "lifetime_ps": 38, "percent_of_heat": 1.4}, {"branch": 5, "at": "q = (1/17, 1/17, 2/5)", "equivalent_wavevectors": 12, "frequency_cm-1": 83, "speed_km_per_s": 4.9, "lifetime_ps": 49, "percent_of_heat": 1.4}, {"branch": 2, "at": "q = (1/17, 1/17, 1/5)", "equivalent_wavevectors": 12, "frequency_cm-1": 43, "speed_km_per_s": 4.3, "lifetime_ps": 58, "percent_of_heat": 1.4}, {"branch": 2, "at": "q = (1/17, 0, 1/5)", "equivalent_wavevectors": 12, "frequency_cm-1": 35, "speed_km_per_s": 3.7, "lifetime_ps": 60, "percent_of_heat": 1.4}, {"branch": 1, "at": "q = (0, 0, 1/5)", "equivalent_wavevectors": 2, "frequency_cm-1": 11, "speed_km_per_s": 2.1, "lifetime_ps": 1200, "percent_of_heat": 1.2}], "heat_capacity_weighted_anharmonic_linewidth_percent_of_frequency": 0.79, "cubic_forces_at_classical_thermal_displacements_percent_of_harmonic": 15, "four_phonon_percent_of_heat_carrying_phonons_scattering": 11, "tunnelling_percent_of_conductivity": 1}, "structure": {"cell": {"a": 2.9, "c": 12.225}, "sites": [["Au", "2c", "1/3", "2/3", 0.25], ["Al", "2a", 0, 0, 0], ["O", "4f", "1/3", "2/3", 0.0771]], "relaxed_in": "r²SCAN", "starting_structure": "a calculated one from the Materials Project"}, "ground_state": {"method": "r²SCAN", "program": "dft", "energy_above_hull_meV_per_atom": 15, "magnetic_order": "none"}, "notes_on_the_results": {"notes": ["The conductivity would be 23% higher without four-phonon scattering, and 5% lower in the relaxation-time approximation. The rise without four-phonon scattering is more than those collisions' share suggests, partly since it rests on modes with little other scattering, which are sampled coarsely.", "Our own correction for the longest sound waves, which phono3py's mesh samples poorly, gives 4% of the conductivity.", "By the fitted force constants, the lowest optical mode at Γ is 59 cm⁻¹, moving the atoms mostly perpendicular to c, with 100% of its kinetic energy on Au; and the lowest mode of the waves that double the cell, at A, is 29 cm⁻¹, moving the atoms mostly perpendicular to c, with 74% of its kinetic energy on Au, 14% on O and 12% on Al. Under 40 cm⁻¹ the fit can be off by tens of cm⁻¹, and can hide a weak instability. A mode can be low because its atoms are heavy, so these shares needn't show which atom is held most loosely.", "A separate calculation of its harmonic spectrum, by frozen waves, found no imaginary mode at its own wavevectors.", "The remaining notes are on the crystal's structure and ground state.", "In our tests on compounds of Rh, Ir, Pd, Pt or Au with oxygen or a halogen, so narrow a gap in r²SCAN was typically 45 to 65% narrower than HSE06's, which may itself be too wide."]}, "run_times": {"this_property": ["Drawing of randomly displaced supercells: 1 s on 4 vCPUs (AMD EPYC).", "r²SCAN single point, 44 runs: from 6 s (24 atoms, 50 k-points) to 15 s (40 atoms, 24 k-points) on 16 vCPUs (AMD EPYC), summing to 8.1 min.", "r²SCAN single point, 38 runs: from 14 s (24 atoms, 36 k-points) to 26 s (32 atoms, 24 k-points) on 4 vCPUs (AMD EPYC), summing to 12 min.", "r²SCAN DFPT permittivity and Born charges with their ground state (8 atoms, 243 k-points, further k-points of its own for the field's response): 33 s on 4 vCPUs (AMD EPYC).", "phono3py and FourPhonon, phonon Boltzmann transport with three-phonon scattering and randomly sampled four-phonon processes, after a fit of force constants to given forces (8 atoms, 1,445 three-phonon q-points): 5.2 min on 16 vCPUs (AMD EPYC).", "Together these used 4.4 vCPU-hours."]}}